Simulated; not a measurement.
{"formula": "Ag8In2Sn", "space_group": "C2/m", "property": "electric field gradients and quadrupole couplings", "method": {"name": "r²SCAN", "program": "dft", "known_error": "In our tests on 74 crystals, 83 quadrupole couplings of various elements lay typically 10% from the measured ones, and within 25% four times in five, though small ones can be far off."}, "notes": ["The gradients are for atoms at rest. Vzz is the tensor's principal value of largest size. A coupling is the size of eQVzz/h, for the isotope's tabulated quadrupole moment Q (Stone, IAEA, INDC(NDS)-0833, 2021). A site's number counts its element's sites in the structure's order.", "Spin–orbit coupling is left out, which can move the gradients at and beside In and Sn. In our tests it moved some heavy elements' by next to nothing, and Bi's in Bi₂Se₃ by over half.", "The remaining notes are on the crystal's structure and ground state.", "r²SCAN puts grey tin, the reference for Sn, about 0.1 eV per atom too far below white tin, the metal (against the real difference in Mehl et al., arXiv:2010.07168). So a metal's formation energy can be about 0.1 eV too high for each Sn atom, as our fit to measured intermetallics also finds, with a wide scatter. That changes its energy above the hull only where elemental Sn is a competing phase."], "caution": "Some of these results are doubtful; see the notes after them.", "structure": {"cell": {"a": 15.023, "b": 4.277, "c": 6.672, "beta": 106.3}, "sites": [["Ag", "4i", 0.0895, 0, 0.454], ["Ag", "4i", 0.1805, 0, 0.9115], ["Ag", "4i", 0.3606, 0, 0.8134], ["Ag", "4i", 0.4572, 0, 0.2752], ["In", "4i", 0.2787, 0, 0.3541], ["Sn", "2a", 0, 0, 0]], "relaxed_in": "r²SCAN", "starting_structure": "a calculated one from the Alexandria database"}, "values": {"sites": {"Ag1": {"Vzz_1e21_V_per_m2": 1.66, "asymmetry": 0.63}, "Ag2": {"Vzz_1e21_V_per_m2": null}, "Ag3": {"Vzz_1e21_V_per_m2": -1.73, "asymmetry": 0.72}, "Ag4": {"Vzz_1e21_V_per_m2": null}, "In": {"Vzz_1e21_V_per_m2": -1.65, "asymmetry": 0.17, "Vzz_axis": "at 67° to its shortest bond (to Ag)", "isotope": "115In", "quadrupole_coupling_size_MHz": 30.8, "highest_NQR_line_MHz": 5.12}, "Sn": {"Vzz_1e21_V_per_m2": null}}}, "ground_state": {"method": "r²SCAN", "program": "dft", "energy_above_hull_meV_per_atom": 33, "magnetic_order": "none"}, "notes_on_the_results": {"notes": ["In 10²¹ V/m², Vzz comes out as +0.77 (asymmetry 0.07) at Ag2, +0.49 (asymmetry 0.07) at Ag4 and −0.99 (asymmetry 0.90) at Sn. That isn't given as a value, since it changes much with the k-points.", "At In, a coarser mesh of k-points changes the gradient by 22%.", "By Löwdin's projections, In's p orbital along the axis of Vzz holds 0.94 electrons, and the two across it 0.84 each on average. These counts move charge from anions to cations, so they compare only between sites with like neighbours, and to about 0.03 electron. In our tests an imbalance of under 0.2 electron followed the gradient poorly.", "At Ag1 and Ag3, a coarser mesh of k-points may change the gradient by up to a quarter, or by 0.04 × 10²¹ V/m² where it is small.", "Where the asymmetry is near 1, Vzz's sign and axis say little."]}, "run_times": {"this_property": ["r²SCAN single point with electric field gradients, 2 runs (11 atoms): 13 s (450 k-points) and 26 s (1,024 k-points) on 16 vCPUs (AMD EPYC).", "r²SCAN single point (11 atoms, 450 k-points): 21 s on 16 vCPUs (AMD EPYC).", "Together these used 16 vCPU-minutes."]}}